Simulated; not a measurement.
{"formula": "Sb3O4F", "space_group": "Cc", "property": "band gap", "method": {"name": "HSE06, without phonons or spin–orbit coupling, but for the values that name the coupling", "program": "dft", "known_error": "In our tests on 31 oxides and halides of Zn, Cd, Ga, In, Ge, Sn or Sb, HSE06's gap was nearly always narrower than the measured one, by 0.55 eV on average."}, "notes": ["The change that spin–orbit coupling makes to the gap is from HSE06 made self-consistent with it.", "Coordinates of k are in the reciprocal axes of the conventional cell."], "values": {"band_gap_eV": 3.55, "gap_type": "indirect", "valence_top_at": "zone-boundary point k = (0.5, 0.5, 0)", "conduction_bottom_at": "Γ", "least_direct_gap_eV": 3.75, "least_direct_gap_at": "Γ", "band_gap_with_spin_orbit_eV": 3.52, "least_direct_gap_with_spin_orbit_eV": 3.72}, "structure": {"cell": {"a": 20.476, "b": 4.852, "c": 5.597, "beta": 102.66}, "sites": [["Sb", "4a", 0, 0.1992, 0], ["Sb", "4a", 0.1517, 0.2501, 0.6806], ["Sb", "4a", 0.3476, 0.2081, 0.7164], ["O", "4a", 0.0593, 0.1232, 0.6554], ["O", "4a", 0.134, 0.413, 0.3501], ["O", "4a", 0.3939, 0.0483, 0.4704], ["O", "4a", 0.4474, 0.4367, 0.7533], ["F", "4a", 0.2833, 0.1128, 0.1009]], "relaxed_in": "r²SCAN+rVV10", "starting_structure": "a calculated one from the Alexandria database"}, "ground_state": {"method": "r²SCAN+rVV10", "program": "dft", "energy_above_hull_meV_per_atom": 30, "band_gap_eV": 2.84, "band_gap_with_spin_orbit_eV": 2.81, "magnetic_order": "none"}, "notes_on_the_results": {"notes": ["The remaining notes are on the crystal's structure and ground state.", "Another structure of this formula, one from the Materials Project in space group P2/c, whose strongest bonds, judged by their lengths, form a three-dimensional network, lies 21 meV per atom below the crystal."]}, "run_times": {"this_property": ["HSE06 single point with band energies, 2 runs (16 atoms, bands at 2 k-points): 19 s (15 k-points) and 22 s (36 k-points) on 16 vCPUs (AMD EPYC).", "HSE06+SOC single point with band energies (16 atoms, 15 k-points, bands at 2 k-points): 99 s on 16 vCPUs (AMD EPYC).", "Together these used 37 vCPU-minutes."]}}